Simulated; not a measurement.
{"formula": "AcAgOS", "space_group": "P4/nmm", "property": "elastic stiffness", "method": {"name": "r²SCAN, from the stresses under strains of about 1% with the atoms relaxed, at 0 K", "program": "dft", "known_error": "In our tests of r²SCAN on semiconductors and insulators without moments, the bulk modulus was typically 6% from the measured one (167 crystals), and the shear modulus 4%, mostly too high (57)."}, "notes": ["The constants are the independent ones, in Voigt's notation, with x along a and y in the plane of a and b.", "The first three moduli are a polycrystal's, as Hill's means of Reuss's and Voigt's bounds, and they give the sound speeds and the Debye temperature. The hydrostatic bulk modulus is a single crystal's, in the limit of zero pressure. The minimum conductivity is Cahill's estimate of what vibrations alone would carry in the same solid fully disordered, at high temperature, and isn't the crystal's.", "An elastically stable crystal can still have unstable vibrations.", "The values leave out spin–orbit coupling.", "The remaining notes are on the crystal's structure and ground state.", "r²SCAN puts Cu's and Ag's filled d levels too high, so such a compound's gap is typically 0.6 to 1.1 eV too narrow, and can close."], "structure": {"origin_choice": 2, "cell": {"a": 4.176, "c": 9.219}, "sites": [["Ag", "2a", 0.75, 0.25, 0], ["Ac", "2c", 0.25, 0.25, 0.3587], ["O", "2b", 0.75, 0.25, 0.5], ["S", "2c", 0.25, 0.25, 0.8171]], "relaxed_in": "r²SCAN", "starting_structure": "a calculated one from the Alexandria database"}, "values": {"bulk_modulus_GPa": 74.5, "shear_modulus_GPa": 36.3, "young_modulus_GPa": 93.7, "poisson_ratio": 0.29, "elastically_stable": true, "elastic_constants_GPa": {"C11": 148, "C12": 47.0, "C13": 52.1, "C33": 89.3, "C44": 33.0, "C66": 42.4}, "density_g_per_cm3": 7.91, "hydrostatic_bulk_modulus_GPa": 72.5, "bulk_modulus_bounds_GPa": [72.5, 76.5], "shear_modulus_bounds_GPa": [35.3, 37.3], "universal_anisotropy_index": 0.35, "bulk_over_shear_modulus": 2.05, "young_moduli_along_x_y_z_GPa": [116, 116, 61.5], "linear_compressibilities_along_x_y_z_per_TPa": [3.1, 3.1, 7.58], "longitudinal_sound_speed_km_per_s": 3.94, "transverse_sound_speed_km_per_s": 2.14, "mean_sound_speed_km_per_s": 2.39, "debye_temperature_K": 262, "minimum_lattice_thermal_conductivity_W_per_m_K": 0.62}, "ground_state": {"method": "r²SCAN", "program": "dft", "energy_above_hull_meV_per_atom": 0, "magnetic_order": "none"}, "run_times": {"this_property": ["r²SCAN relaxation in a fixed cell for the elastic constants, 2 runs (8 atoms, 128 k-points, 6 steps): 32 to 35 s each on 16 vCPUs (Intel Xeon).", "r²SCAN relaxation in a fixed cell for the elastic constants, 3 runs (8 atoms, 128 k-points): from 30 s (3 steps) to 58 s (4 steps) on 4 vCPUs (Intel Xeon), summing to 2.4 min.", "Together these used 28 vCPU-minutes."]}}